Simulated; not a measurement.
{"formula": "NiZnP2O7", "space_group": "C2/m", "property": "random alloy", "of": {"alloy": "(Ni1-xZnx)2P2O7", "x": 0.5}, "method": {"name": "r²SCAN+U (U = 2.4 eV on Ni) on a special quasirandom cell of 88 atoms, at 0 K and without the entropy of mixing; the gap is HSE06's without spin–orbit coupling, from that cell's highest filled level to its lowest empty one", "program": "The DFT code, and icet 4.0 for the arrangement", "known_error": "In our tests on 44 magnetic insulators of 3d metals, HSE06 missed the measured gap, mostly an edge of absorption, by 0.7 eV on average, and was usually too wide."}, "notes": ["The gap is that of one small arrangement, whose outermost levels may lie on a few atoms, so it can differ in a larger cell.", "r²SCAN+U can choose the wrong magnetic order for an end member, or give one to a crystal that really has none.", "The distances are means over each shared site's 4 nearest atoms.", "The formation energy is relative to Ni's fitted energy, hcp Zn, black P (measured enthalpies usually start from red P or else from white P, which lies higher) and O₂'s fitted energy."], "structure": {"cell": {"a": 6.585, "b": 8.253, "c": 4.516, "beta": 105.18}, "sites": [[{"Ni": 0.5, "Zn": 0.5}, "4g", 0, 0.313, 0], ["P", "4i", 0.2106, 0, 0.4103], ["O", "2c", 0, 0, 0.5], ["O", "4i", 0.3768, 0, 0.716], ["O", "8j", 0.2162, 0.1522, 0.2271]], "relaxed_in": "r²SCAN+U", "starting_structure": "one between the relaxed Ni2P2O7 and Zn2P2O7, both begun in the structure of Ni2P2O7, which is a calculated one from the Materials Project"}, "values": {"band_gap_eV": 5.25, "mixing_energy_meV_per_atom": -3.6, "interaction_parameter_eV_per_shared_site": -0.079, "formation_energy_eV_per_atom": -2.184, "net_spin_moment_μB_per_atom": 0.0, "mean_sizes_of_spin_moments_in_atomic_spheres_μB": {"Ni": 1.73}, "density_g_per_cm3": 4.18, "volume_Å3_per_atom": 10.77, "volume_above_vegards_law_percent": 1.2, "mean_nearest_neighbour_distances_Å": {"Ni–O": 2.04, "Zn–O": 2.03}}, "ground_state": {"method": "r²SCAN+U", "program": "dft", "energy_above_hull_meV_per_atom": 9}, "notes_on_the_results": {"notes": ["By a learned potential, Zn2P2O7 would distort in this structure and gain 10 meV per atom. Its energy and volume leave that out, while the alloy's cell was free to distort, so the mixing energy may be too low, and the departure from Vegard's law may be the distortion's.", "Among measured and predicted phases the hull is of ZnNiP2O7 (P2_1/c), and lies 13 meV per atom below the end members in this structure, from which the mixing energy is taken.", "The cell's spins were started in the antiferromagnetic order that was found for Ni2P2O7. No other start was tried, so a lower state may exist, and a real alloy's spins may be disordered. The mixing energy is taken from each end member's own lowest state, which for Zn2P2O7 has no moments.", "The structure is the supercell's average, in Ni2P2O7's symmetry, and the atoms lie up to 0.58 Å from its sites. A learned potential took the relaxation's first steps, and DFT finished it.", "The crystal lies 9 meV per atom above another structure of this formula, one from the Materials Project in space group P2_1/c. That structure has a formation energy of −2.194 eV per atom and 10.8 Å³ per atom, and is listed with 44 atoms in its primitive cell. On its own mesh of k-points, that structure's gap is 4.3 eV in r²SCAN+U (a full calculation may find another magnetic order, and a gap that differs by about 1 eV).", "The Zn₂P₂O₇ on the hull lies 3 meV per atom below a measured form, which is in space group C2/c (COD 2310787)."]}, "run_times": {"this_property": ["r²SCAN+U single point, 15 runs: from 5 s (11 atoms, 80 k-points, spin-polarised) to 55 s (11 atoms, 360 k-points, spin-polarised) on 4 vCPUs, summing to 3.9 min.", "r²SCAN+U single point, 4 runs (22 atoms, spin-polarised, light settings): from 6 s (40 k-points) to 7 s (48 k-points) on 16 vCPUs (AMD EPYC), summing to 27 s.", "r²SCAN+U relaxation (11 atoms, 80 k-points, spin-polarised, 5 steps): 11 s on 4 vCPUs (AMD EPYC 9R45).", "r²SCAN+U single point with band energies, 3 runs (22 atoms, 180 k-points, spin-polarised): from 4 s (bands at 101 k-points) to 4 s (bands at 33 k-points) on one H100 GPU, summing to 12 s.", "The learned potential PET-MAD, first guess at the structure, which DFT may not use (11 atoms): 15 s on 4 vCPUs (Intel Xeon).", "r²SCAN single point, 2 runs (11 atoms): 13 s (80 k-points, spin-polarised) and 22 s (324 k-points) on 4 vCPUs (AMD EPYC).", "r²SCAN relaxation (11 atoms, 80 k-points, 6 steps): 13 s on 4 vCPUs (AMD EPYC).", "r²SCAN single point with band energies (11 atoms, 324 k-points, bands at 173 k-points): 13 s on 16 vCPUs (AMD EPYC).", "r²SCAN single point with band energies (11 atoms, 324 k-points, bands at 20 k-points): 18 s on 4 vCPUs (AMD EPYC).", "The learned potential PET-OMat, relaxations of the shaken end members, with the choice of their supercell (88 atoms): 70 s on 4 vCPUs (Intel Xeon).", "icet and the learned potential PET-OMat, search for a special quasirandom structure, and its relaxation to start DFT from (88 atoms): 53 s on 4 vCPUs (Intel Xeon).", "r²SCAN+U relaxation (88 atoms, 18 k-points, spin-polarised, 7 steps): 3.9 min on 16 vCPUs (AMD EPYC).", "r²SCAN+U single point (88 atoms, 48 k-points, spin-polarised): 3.7 min on 16 vCPUs (AMD EPYC).", "r²SCAN+U single point with band energies, 2 runs (88 atoms, 48 k-points, spin-polarised): 4.3 min (bands at 17 k-points) and 7.3 min (bands at 69 k-points) on 16 vCPUs (AMD EPYC).", "HSE06 single point (88 atoms, 8 k-points, spin-polarised): 2.6 min on 32 vCPUs (AMD EPYC).", "Together these used 7.2 vCPU-hours and 12 s of an H100.", "Its runs, timed or not, include those on its pure end members."]}}